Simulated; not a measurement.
{"formula": "Ni2Pd5Pt2", "space_group": "C2/m", "property": "electric field gradients and quadrupole couplings", "method": {"name": "r²SCAN", "program": "dft", "known_error": "In our tests on 74 crystals, none a known magnet or with a U, 83 quadrupole couplings lay typically 10% from the measured ones, but small ones can be far off, and in four salts with nearly degenerate d orbitals Fe's Mössbauer splittings were mostly 1.6 to 3 times too large."}, "notes": ["Spin–orbit coupling is left out, which can move the gradients at and beside Pt. In our tests it moved some heavy elements' by next to nothing, and Bi's in Bi₂Se₃ by over half.", "The gradients are those of the magnetic state, whose order, uneven filling of the orbitals or slight distortion can give a site a gradient or an asymmetry that the structure's symmetry forbids.", "The remaining notes are on the crystal's structure and ground state.", "r²SCAN can give a metal moments that are too large, or that the real one lacks, and can choose the wrong order."], "caution": "Some of these results are doubtful; see the notes after them.", "values": {"sites": null}, "structure": {"cell": {"a": 8.533, "b": 3.878, "c": 8.18, "beta": 108.34}, "sites": [["Ni", "4i", 0.3345, 0, 0.7779], ["Pd", "2a", 0, 0, 0], ["Pd", "4i", 0.3309, 0, 0.4439], ["Pd", "4i", 0.3355, 0, 0.1104], ["Pt", "4i", 0.0036, 0, 0.6713]], "relaxed_in": "r²SCAN", "starting_structure": "a calculated one from the Alexandria database"}, "ground_state": {"method": "r²SCAN", "program": "dft", "energy_above_hull_meV_per_atom": 46, "magnetic_order": "ferromagnetic"}, "notes_on_the_results": {"notes": ["The gradients are for atoms at rest. Vzz is the tensor's principal value of largest size, in 10²¹ V/m², and η its asymmetry. A site's number counts its element's sites in the structure's order. None is given as a value, since a gradient at Pt didn't settle.", "The gradient at Pt didn't settle, since its Vzz of about −2.16 changes by 0.71 on a coarser mesh of k-points.", "Vzz at other sites: Ni +4.54, Pd1 −1.69, Pd2 +1.13 (with η = 0.96, so of unsure sign), Pd3 +0.51. Vzz at Ni, Pd2 and Pd3 is unsure, since it changes much with the k-points.", "At another element's site that isn't called unsure, a coarser mesh of k-points may change the gradient by up to a quarter, or by 0.04 × 10²¹ V/m² where it is small."]}, "run_times": {"this_property": ["r²SCAN single point with electric field gradients, 2 runs (9 atoms, spin-polarised, 800 eV cutoff): 4.1 min (1,536 k-points) and 92 min (3,456 k-points) on 16 vCPUs (AMD EPYC)."]}}